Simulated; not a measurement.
{"formula": "Sc5Mn2C7", "space_group": "Cmmm", "property": "electric field gradients and quadrupole couplings", "method": {"name": "r²SCAN", "program": "dft", "known_error": "In our tests on 74 crystals, none a known magnet or with a U, 83 quadrupole couplings lay typically 10% from the measured ones, but small ones can be far off, and in four salts with nearly degenerate d orbitals Fe's Mössbauer splittings were mostly 1.6 to 3 times too large."}, "notes": ["The gradients are for atoms at rest. Vzz is the tensor's principal value of largest size. A coupling is the size of eQVzz/h, for the isotope's tabulated quadrupole moment Q (Stone, IAEA, INDC(NDS)-0833, 2021). A site's number counts its element's sites in the structure's order.", "The gradients are those of the magnetic state, whose order, uneven filling of the orbitals or slight distortion can give a site a gradient or an asymmetry that the structure's symmetry forbids. Where it makes a site's atoms differ, the largest is given. An NQR line leaves out the hyperfine field of that order, which would split it.", "The remaining notes are on the crystal's structure and ground state.", "r²SCAN can give a metal moments that are too large, or that the real one lacks, and can choose the wrong order."], "values": {"sites": {"Sc1": {"Vzz_1e21_V_per_m2": 4.31, "asymmetry": 0.09, "Vzz_axis": "along a (towards a neighbouring C)", "isotope": "45Sc", "quadrupole_coupling_size_MHz": 22.9, "highest_NQR_line_MHz": 4.9}, "Sc2": {"Vzz_1e21_V_per_m2": 2.88, "asymmetry": 0.02, "Vzz_axis": "at 16° to its shortest bond (to C)", "isotope": "45Sc", "quadrupole_coupling_size_MHz": 15.3, "highest_NQR_line_MHz": 3.28}, "Mn": {"Vzz_1e21_V_per_m2": -7.82, "asymmetry": 0.33, "isotope": "55Mn", "quadrupole_coupling_size_MHz": 62.4, "highest_NQR_line_MHz": 18.3}, "C1": {"Vzz_1e21_V_per_m2": -4.38, "asymmetry": 0.18}, "C2": {"Vzz_1e21_V_per_m2": 1.09, "asymmetry": 0.61}, "C3": {"Vzz_1e21_V_per_m2": -0.7, "asymmetry": 0.16}, "C4": {"Vzz_1e21_V_per_m2": -1.57, "asymmetry": 0.05}}}, "structure": {"cell": {"a": 7.55, "b": 13.481, "c": 3.241}, "sites": [["Sc", "2a", 0, 0, 0], ["Sc", "8q", 0.213, 0.3688, 0.5], ["Mn", "4i", 0, 0.2116, 0], ["C", "2b", 0.5, 0, 0], ["C", "4e", 0.25, 0.25, 0], ["C", "4g", 0.3228, 0, 0], ["C", "4j", 0, 0.1225, 0.5]], "relaxed_in": "r²SCAN", "starting_structure": "a guess, made by putting other elements into another crystal's structure, and relaxing or resizing it with learned potentials"}, "ground_state": {"method": "r²SCAN", "program": "dft", "energy_above_hull_meV_per_atom": 19, "magnetic_order": "antiferromagnetic"}, "notes_on_the_results": {"notes": ["At Mn, C1, C2, C3 and C4, a coarser mesh of k-points may change the gradient by up to a quarter, or by 0.04 × 10²¹ V/m² where it is small."]}, "run_times": {"this_property": ["r²SCAN single point with electric field gradients, 2 runs (14 atoms, spin-polarised): 41 s (512 k-points) and 83 s (1,200 k-points) on 16 vCPUs (AMD EPYC)."]}}